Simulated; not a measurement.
{"formula": "Sc4CoRu2In", "space_group": "R-3m", "property": "Bader charges", "method": {"name": "r²SCAN, with Bader's analysis of the density", "program": "our DFT code", "known_error": "In our tests on over 100 crystals, our DFT code's and VASP's mean charges of an element differed by 0.01 e in the median, and by about 0.3 e at most, in perchlorates, where our DFT code's match a calculation with all the electrons."}, "notes": ["A Bader charge is not an oxidation state: in a salt it's usually smaller, and in an alloy it also counts how the atoms share the space.", "Our own script averages the atoms' charges, and gives any maximum of the density on a bond between two like atoms of a non-metal or metalloid to those atoms.", "Electrons between the atoms, as in an electride, count as an atom's unless the density has a maximum there.", "The remaining notes are on the crystal's structure and ground state.", "r²SCAN puts the magnetic metals Cr, Fe and Co too low in energy beside many of their compounds, so one that has been made can seem unstable, most of all where that element is among its competing phases.", "A non-collinear magnetic order, of which none was calculated, may be lower.", "r²SCAN can give a metal moments that are too large, or that the real one lacks, and can choose the wrong order."], "caution": "The crystal's structure or ground state is in some doubt; see the notes after the results.", "values": {"mean_charges_e": {"Sc": 1.47, "Co": -1.14, "Ru": -1.91, "In": -0.94}, "mean_basin_volumes_Å3": {"Sc": 10.8, "Co": 19.5, "Ru": 26.5, "In": 24.5}}, "structure": {"cell": {"a": 4.623, "c": 22.723}, "sites": [["Sc", "6c", 0, 0, 0.1165], ["Sc", "6c", 0, 0, 0.369], ["Co", "3a", 0, 0, 0], ["Ru", "6c", 0, 0, 0.249], ["In", "3b", 0, 0, 0.5]], "relaxed_in": "r²SCAN", "starting_structure": "a calculated one from the Alexandria database"}, "ground_state": {"method": "r²SCAN", "program": "our DFT code", "energy_above_hull_meV_per_atom": 65, "magnetic_order": "antiferromagnetic"}, "notes_on_the_results": {"notes": ["The remaining notes are on the crystal's structure and ground state.", "In its magnetic order, a distortion strains the crystal by up to 0.6%, which is averaged out in the structure that is given."]}, "run_times": {"this_property": ["Our DFT code, r²SCAN single point with Bader charges, 2 runs (16 atoms, 392 k-points, spin-polarised): 90 s to 1.8 min each on 16 vCPUs (Intel Xeon)."]}}